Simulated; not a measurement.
{"material": "amorphous Hf₀.₅Y₀.₅O₁.₀₇N₀.₄₆ on 4H-SiC", "family": "amorphous insulators on GaN and silicon carbide", "design": {"channel": "4H-SiC", "host": "Hf", "guest": "Y", "share": 0.5, "nitrogen": 0.3}, "what": "one periodic stack of amorphous Hf₀.₅Y₀.₅O₁.₀₇N₀.₄₆ and 4H-SiC(0001), with two interfaces", "formula": "Hf19Y19C120H24N21O47Si120", "method": "Quenched from the melt with the learned potential PET-MAD, and partly relaxed in r²SCAN with the channel's inner planes held. The barriers use this stack's line-up, HSE06 edges for the channel, and dielectric-dependent PBE0 edges for the vibrating glass. The channel is two mirrored halves, whose backs are capped with hydrogen and face each other across a gap.", "check_against_measurements": {"summary": "Barriers for holes were compared with 18 photoemission values from three groups, mostly of simple oxides on GaN. A change of insulator within one group's values was 0.63 eV off, against 1.03 eV for predicting no change, but among the metal oxides alone it was hardly better than predicting no change. Barriers for electrons failed the same check (1.6 eV off, no better than no change), and oxynitrides, the interface's own dipole and the other properties are unchecked.", "properties": {"barrier for holes": {"bar": "missed, with an error in a change of 0.63 eV, where 0.5 was allowed and predicting no change gives 1.03", "least_change_taken_as_resolved": "0.65 eV"}}, "failed": {"barrier for electrons": "an error in a change of 1.63 eV, against a bar of 0.50 and 1.60 for predicting no change"}}, "known_limit": "Against 12 measured cases on GaN and SiC, ten of this method's conduction edges were within about 0.8 eV, as often high as low. MgO's was about 3 eV too low, and that of an oxide of Al and Ti 1.5 eV too high. So a change in the barrier for electrons between insulators was no better than predicting none.", "caveats": ["By our own rule, a cell is partly crystallised if its cations' strongest Bragg peak is over half a perfect crystal's. Glassy ones have 0.15 to 0.4 of it, and some lie between.", "The hybrid's gaps of these glasses can miss those of real films by about 2 eV either way. Silica's is 9.9 eV against a measured 8.9 (Afanas'ev and Stesmans, 2000), and MgO's barriers on GaN are 2.3 eV for holes and 0.1 for electrons, against a measured 1.2 and 2.8 (Supardan and colleagues, 2019)."], "against_photoemission": "This very pair wasn't compared. In the check's Al₂Hf₂O₇ on 4H-SiC, the insulator's conduction edge over the channel's valence edge is 0.24 eV below one group's measured value, and the barrier for holes is 1.01 eV above one group's measured value. In the check's HfO₂ on 4H-SiC, the insulator's conduction edge over the channel's valence edge is 0.23 eV above one group's measured value, and the barrier for holes is 0.57 eV above one group's measured value. Nitrogen moves the valence edge, and this design may miss by another amount.", "quench_ps": 13.8, "partly_crystallised": false, "strongest_bragg_peak_of_the_cations": 0.414, "barriers_ev": {"electrons": 0.204, "holes": 0.838}, "r2scan_gap_at_one_k_point_ev": 1.092, "largest_force_left_ev_angstrom": 0.069, "structure_from_learned_potential": {"lattice_angstrom": [[9.228, 5.328, 0.0], [-9.228, 5.328, 0.0], [0.0, 0.0, 44.427]], "sites_fractional": [["Si", 0.0015, 0.5023, 0.6148], ["Si", 0.1658, 0.8312, 0.6145], ["Si", 0.0025, 0.9983, 0.6168], ["Si", 0.1664, 0.3347, 0.6181], ["Si", 0.3368, 0.6698, 0.6159], ["Si", 0.3339, 0.1676, 0.6198], ["Si", 0.5003, 0.5047, 0.6198], ["Si", 0.6666, 0.8349, 0.6155], ["Si", 0.4998, 0.0029, 0.6178], ["Si", 0.6725, 0.3378, 0.6213], ["Si", 0.8344, 0.6687, 0.617], ["Si", 0.8328, 0.1595, 0.6174], ["C", 0.1696, 0.6671, 0.6016], ["C", 0.3328, 0.0025, 0.6033], ["C", 0.1691, 0.169, 0.6039], ["C", 0.334, 0.5007, 0.6036], ["C", 0.501, 0.8367, 0.6023], ["C", 0.5019, 0.3354, 0.606], ["C", 0.6656, 0.6665, 0.6033], ["C", 0.8354, 0.9981, 0.6022], ["C", 0.6693, 0.1693, 0.6044], ["C", 0.8334, 0.5014, 0.6031], ["C", 0.9999, 0.8322, 0.6018], ["C", 0.9989, 0.3312, 0.6035], ["Si", 0.1673, 0.6668, 0.5594], ["Si", 0.3335, 0.0014, 0.5604], ["Si", 0.1677, 0.1674, 0.5608], ["Si", 0.3337, 0.4997, 0.5606], ["Si", 0.5001, 0.8342, 0.56], ["Si", 0.5003, 0.3336, 0.5617], ["Si", 0.666, 0.666, 0.5604], ["Si", 0.8336, 0.9998, 0.56], ["Si", 0.6672, 0.1677, 0.5611], ["Si", 0.8324, 0.4997, 0.5605], ["Si", 0.9996, 0.8329, 0.5598], ["Si", 0.9996, 0.3323, 0.5604], ["C", 0.1667, 0.5, 0.5461], ["C", 0.3333, 0.8333, 0.5461], ["C", 0.1667, 1.0, 0.5461], ["C", 0.3333, 0.3333, 0.5461], ["C", 0.5, 0.6667, 0.5461], ["C", 0.5, 0.1667, 0.5461], ["C", 0.6667, 0.5, 0.5461], ["C", 0.8333, 0.8333, 0.5461], ["C", 0.6667, 1.0, 0.5461], ["C", 0.8333, 0.3333, 0.5461], ["C", 0.0, 0.6667, 0.5461], ["C", 0.0, 0.1667, 0.5461], ["Si", 0.1667, 0.5, 0.5035], ["Si", 0.3333, 0.8333, 0.5035], ["Si", 0.1667, 1.0, 0.5035], ["Si", 0.3333, 0.3333, 0.5035], ["Si", 0.5, 0.6667, 0.5035], ["Si", 0.5, 0.1667, 0.5035], ["Si", 0.6667, 0.5, 0.5035], ["Si", 0.8333, 0.8333, 0.5035], ["Si", 0.6667, 1.0, 0.5035], ["Si", 0.8333, 0.3333, 0.5035], ["Si", 0.0, 0.6667, 0.5035], ["Si", 0.0, 0.1667, 0.5035], ["C", 0.1667, 0.6667, 0.4893], ["C", 0.3333, 0.0, 0.4893], ["C", 0.1667, 0.1667, 0.4893], ["C", 0.3333, 0.5, 0.4893], ["C", 0.5, 0.8333, 0.4893], ["C", 0.5, 0.3333, 0.4893], ["C", 0.6667, 0.6667, 0.4893], ["C", 0.8333, 0.0, 0.4893], ["C", 0.6667, 0.1667, 0.4893], ["C", 0.8333, 0.5, 0.4893], ["C", 0.0, 0.8333, 0.4893], ["C", 0.0, 0.3333, 0.4893], ["Si", 0.1667, 0.6667, 0.4468], ["Si", 0.3333, 0.0, 0.4468], ["Si", 0.1667, 0.1667, 0.4468], ["Si", 0.3333, 0.5, 0.4468], ["Si", 0.5, 0.8333, 0.4468], ["Si", 0.5, 0.3333, 0.4468], ["Si", 0.6667, 0.6667, 0.4468], ["Si", 0.8333, 0.0, 0.4468], ["Si", 0.6667, 0.1667, 0.4468], ["Si", 0.8333, 0.5, 0.4468], ["Si", 0.0, 0.8333, 0.4468], ["Si", 0.0, 0.3333, 0.4468], ["C", 1.0, 0.5, 0.4328], ["C", 0.1667, 0.8333, 0.4328], ["C", 0.0, 0.0, 0.4328], ["C", 0.1667, 0.3333, 0.4328], ["C", 0.3333, 0.6667, 0.4328], ["C", 0.3333, 0.1667, 0.4328], ["C", 0.5, 0.5, 0.4328], ["C", 0.6667, 0.8333, 0.4328], ["C", 0.5, 1.0, 0.4328], ["C", 0.6667, 0.3333, 0.4328], ["C", 0.8333, 0.6667, 0.4328], ["C", 0.8333, 0.1667, 0.4328], ["Si", 1.0, 0.5, 0.3901], ["Si", 0.1667, 0.8333, 0.3901], ["Si", 0.0, 0.0, 0.3901], ["Si", 0.1667, 0.3333, 0.3901], ["Si", 0.3333, 0.6667, 0.3901], ["Si", 0.3333, 0.1667, 0.3901], ["Si", 0.5, 0.5, 0.3901], ["Si", 0.6667, 0.8333, 0.3901], ["Si", 0.5, 1.0, 0.3901], ["Si", 0.6667, 0.3333, 0.3901], ["Si", 0.8333, 0.6667, 0.3901], ["Si", 0.8333, 0.1667, 0.3901], ["C", 0.1667, 0.6667, 0.3759], ["C", 0.3333, 0.0, 0.3759], ["C", 0.1667, 0.1667, 0.3759], ["C", 0.3333, 0.5, 0.3759], ["C", 0.5, 0.8333, 0.3759], ["C", 0.5, 0.3333, 0.3759], ["C", 0.6667, 0.6667, 0.3759], ["C", 0.8333, 0.0, 0.3759], ["C", 0.6667, 0.1667, 0.3759], ["C", 0.8333, 0.5, 0.3759], ["C", 0.0, 0.8333, 0.3759], ["C", 0.0, 0.3333, 0.3759], ["H", 0.1667, 0.6667, 0.3519], ["H", 0.3333, 0.0, 0.3519], ["H", 0.1667, 0.1667, 0.3519], ["H", 0.3333, 0.5, 0.3519], ["H", 0.5, 0.8333, 0.3519], ["H", 0.5, 0.3333, 0.3519], ["H", 0.6667, 0.6667, 0.3519], ["H", 0.8333, 0.0, 0.3519], ["H", 0.6667, 0.1667, 0.3519], ["H", 0.8333, 0.5, 0.3519], ["H", 0.0, 0.8333, 0.3519], ["H", 0.0, 0.3333, 0.3519], ["Si", 0.0014, 0.5022, 0.9986], ["Si", 0.1709, 0.8369, 0.001], ["Si", 0.0025, 0.0006, 0.0008], ["Si", 0.1632, 0.3331, 0.0007], ["Si", 0.336, 0.673, 0.0017], ["Si", 0.338, 0.1681, 0.0005], ["Si", 0.4956, 0.4974, 0.9976], ["Si", 0.6658, 0.8322, 0.0005], ["Si", 0.5041, 0.0019, 0.9992], ["Si", 0.6673, 0.3372, 0.9988], ["Si", 0.8322, 0.6657, 0.9971], ["Si", 0.8351, 0.1663, 0.0011], ["C", 0.1661, 0.6686, 0.0149], ["C", 0.337, 0.0005, 0.0148], ["C", 0.1685, 0.1678, 0.0144], ["C", 0.332, 0.5006, 0.014], ["C", 0.5046, 0.8381, 0.0154], ["C", 0.5018, 0.3363, 0.0144], ["C", 0.666, 0.6649, 0.0129], ["C", 0.834, 0.9985, 0.0144], ["C", 0.6685, 0.1694, 0.0134], ["C", 0.8347, 0.5026, 0.0132], ["C", 0.9996, 0.8314, 0.0132], ["C", 0.9986, 0.3345, 0.0147], ["Si", 0.1661, 0.6668, 0.0568], ["Si", 0.3344, 0.9999, 0.0568], ["Si", 0.1668, 0.1667, 0.0567], ["Si", 0.3334, 0.4998, 0.0564], ["Si", 0.5009, 0.8345, 0.0571], ["Si", 0.5006, 0.3344, 0.0563], ["Si", 0.6663, 0.6655, 0.0558], ["Si", 0.8337, 0.9996, 0.0569], ["Si", 0.6666, 0.1673, 0.0562], ["Si", 0.8334, 0.5008, 0.0559], ["Si", 0.9995, 0.8327, 0.0563], ["Si", 0.9997, 0.334, 0.0567], ["C", 0.1667, 0.5, 0.0707], ["C", 0.3333, 0.8333, 0.0707], ["C", 0.1667, 1.0, 0.0707], ["C", 0.3333, 0.3333, 0.0707], ["C", 0.5, 0.6667, 0.0707], ["C", 0.5, 0.1667, 0.0707], ["C", 0.6667, 0.5, 0.0707], ["C", 0.8333, 0.8333, 0.0707], ["C", 0.6667, 1.0, 0.0707], ["C", 0.8333, 0.3333, 0.0707], ["C", 0.0, 0.6667, 0.0707], ["C", 0.0, 0.1667, 0.0707], ["Si", 0.1667, 0.5, 0.1133], ["Si", 0.3333, 0.8333, 0.1133], ["Si", 0.1667, 1.0, 0.1133], ["Si", 0.3333, 0.3333, 0.1133], ["Si", 0.5, 0.6667, 0.1133], ["Si", 0.5, 0.1667, 0.1133], ["Si", 0.6667, 0.5, 0.1133], ["Si", 0.8333, 0.8333, 0.1133], ["Si", 0.6667, 1.0, 0.1133], ["Si", 0.8333, 0.3333, 0.1133], ["Si", 0.0, 0.6667, 0.1133], ["Si", 0.0, 0.1667, 0.1133], ["C", 0.1667, 0.6667, 0.1275], ["C", 0.3333, 0.0, 0.1275], ["C", 0.1667, 0.1667, 0.1275], ["C", 0.3333, 0.5, 0.1275], ["C", 0.5, 0.8333, 0.1275], ["C", 0.5, 0.3333, 0.1275], ["C", 0.6667, 0.6667, 0.1275], ["C", 0.8333, 0.0, 0.1275], ["C", 0.6667, 0.1667, 0.1275], ["C", 0.8333, 0.5, 0.1275], ["C", 0.0, 0.8333, 0.1275], ["C", 0.0, 0.3333, 0.1275], ["Si", 0.1667, 0.6667, 0.17], ["Si", 0.3333, 0.0, 0.17], ["Si", 0.1667, 0.1667, 0.17], ["Si", 0.3333, 0.5, 0.17], ["Si", 0.5, 0.8333, 0.17], ["Si", 0.5, 0.3333, 0.17], ["Si", 0.6667, 0.6667, 0.17], ["Si", 0.8333, 0.0, 0.17], ["Si", 0.6667, 0.1667, 0.17], ["Si", 0.8333, 0.5, 0.17], ["Si", 0.0, 0.8333, 0.17], ["Si", 0.0, 0.3333, 0.17], ["C", 1.0, 0.5, 0.1841], ["C", 0.1667, 0.8333, 0.1841], ["C", 0.0, 0.0, 0.1841], ["C", 0.1667, 0.3333, 0.1841], ["C", 0.3333, 0.6667, 0.1841], ["C", 0.3333, 0.1667, 0.1841], ["C", 0.5, 0.5, 0.1841], ["C", 0.6667, 0.8333, 0.1841], ["C", 0.5, 1.0, 0.1841], ["C", 0.6667, 0.3333, 0.1841], ["C", 0.8333, 0.6667, 0.1841], ["C", 0.8333, 0.1667, 0.1841], ["Si", 1.0, 0.5, 0.2267], ["Si", 0.1667, 0.8333, 0.2267], ["Si", 0.0, 0.0, 0.2267], ["Si", 0.1667, 0.3333, 0.2267], ["Si", 0.3333, 0.6667, 0.2267], ["Si", 0.3333, 0.1667, 0.2267], ["Si", 0.5, 0.5, 0.2267], ["Si", 0.6667, 0.8333, 0.2267], ["Si", 0.5, 1.0, 0.2267], ["Si", 0.6667, 0.3333, 0.2267], ["Si", 0.8333, 0.6667, 0.2267], ["Si", 0.8333, 0.1667, 0.2267], ["C", 0.1667, 0.6667, 0.2409], ["C", 0.3333, 0.0, 0.2409], ["C", 0.1667, 0.1667, 0.2409], ["C", 0.3333, 0.5, 0.2409], ["C", 0.5, 0.8333, 0.2409], ["C", 0.5, 0.3333, 0.2409], ["C", 0.6667, 0.6667, 0.2409], ["C", 0.8333, 0.0, 0.2409], ["C", 0.6667, 0.1667, 0.2409], ["C", 0.8333, 0.5, 0.2409], ["C", 0.0, 0.8333, 0.2409], ["C", 0.0, 0.3333, 0.2409], ["H", 0.1667, 0.6667, 0.265], ["H", 0.3333, 0.0, 0.265], ["H", 0.1667, 0.1667, 0.265], ["H", 0.3333, 0.5, 0.265], ["H", 0.5, 0.8333, 0.265], ["H", 0.5, 0.3333, 0.265], ["H", 0.6667, 0.6667, 0.265], ["H", 0.8333, 0.0, 0.265], ["H", 0.6667, 0.1667, 0.265], ["H", 0.8333, 0.5, 0.265], ["H", 0.0, 0.8333, 0.265], ["H", 0.0, 0.3333, 0.265], ["O", 0.6541, 0.3735, 0.7745], ["Hf", 0.8308, 0.4397, 0.747], ["Hf", 0.3629, 0.1677, 0.8733], ["O", 0.6693, 0.3529, 0.9624], ["Y", 0.9641, 0.6248, 0.8654], ["O", 0.6613, 0.8385, 0.6526], ["O", 0.5, 0.0641, 0.7467], ["O", 0.248, 0.8826, 0.772], ["N", 0.3907, 0.8997, 0.8269], ["Y", 0.5889, 0.8871, 0.8141], ["N", 0.6875, 0.3518, 0.6606], ["O", 0.1768, 0.8459, 0.963], ["N", 0.4975, 0.5173, 0.6601], ["O", 0.3047, 0.6725, 0.7761], ["Y", 0.63, 0.468, 0.8213], ["Y", 0.287, 0.2924, 0.9329], ["O", 0.7842, 0.1788, 0.9081], ["Hf", 0.1568, 0.9714, 0.6779], ["O", 0.8383, 0.1524, 0.9644], ["N", 0.1091, 0.0798, 0.8443], ["N", 0.0094, 0.9879, 0.6548], ["Hf", 0.6864, 0.7825, 0.8745], ["O", 0.0543, 0.781, 0.8268], ["Hf", 0.7095, 0.0975, 0.7501], ["Y", 0.0442, 0.7946, 0.7467], ["O", 0.0117, 0.5113, 0.6515], ["O", 0.6597, 0.8353, 0.9634], ["O", 0.5548, 0.8477, 0.9063], ["O", 0.0562, 0.9742, 0.7164], ["Hf", 0.2092, 0.7425, 0.8074], ["O", 0.5107, 0.3586, 0.7076], ["Y", 0.911, 0.3252, 0.8098], ["O", 0.3335, 0.6502, 0.7157], ["O", 0.1442, 0.3175, 0.9642], ["O", 0.5524, 0.9215, 0.7061], ["Y", 0.001, 0.8682, 0.9293], ["Hf", 0.9582, 0.1094, 0.8707], ["N", 0.5982, 0.873, 0.7639], ["O", 0.1209, 0.2845, 0.8959], ["N", 0.281, 0.5815, 0.9101], ["O", 0.2022, 0.0683, 0.9125], ["Hf", 0.3943, 0.8403, 0.7427], ["Hf", 0.1771, 0.6638, 0.9379], ["N", 0.1322, 0.7728, 0.9037], ["Hf", 0.51, 0.7344, 0.6855], ["O", 0.4755, 0.3362, 0.9031], ["Hf", 0.6871, 0.5427, 0.6844], ["Y", 0.9864, 0.3253, 0.9319], ["O", 0.7268, 0.2589, 0.7179], ["O", 0.0213, 0.4872, 0.7147], ["O", 0.2458, 0.3365, 0.7253], ["Y", 0.2588, 0.4878, 0.8644], ["Y", 0.172, 0.6597, 0.6829], ["O", 0.3439, 0.6772, 0.6532], ["Hf", 0.9423, 0.886, 0.8223], ["Hf", 0.6565, 0.4793, 0.9302], ["N", 0.3489, 0.6987, 0.9647], ["Y", 0.6983, 0.2595, 0.8722], ["N", 0.7972, 0.9447, 0.8424], ["Hf", 0.706, 0.7685, 0.7549], ["Hf", 0.3277, 0.3419, 0.6814], ["O", 0.8644, 0.072, 0.7282], ["Hf", 0.7185, 0.9979, 0.9308], ["Y", 0.1576, 0.4759, 0.7513], ["O", 0.9046, 0.2521, 0.8551], ["O", 0.8289, 0.6697, 0.654], ["O", 0.5104, 0.0084, 0.962], ["N", 0.4507, 0.0606, 0.8939], ["O", 0.4917, 0.0073, 0.6538], ["O", 0.8133, 0.4377, 0.8363], ["N", 0.5065, 0.2371, 0.8393], ["N", 0.3454, 0.1649, 0.9632], ["Y", 0.5236, 0.1501, 0.6899], ["O", 0.1588, 0.8187, 0.6518], ["O", 0.5899, 0.5914, 0.78], ["Y", 0.8411, 0.9632, 0.6852], ["O", 0.8377, 0.1414, 0.6547], ["O", 0.7861, 0.6881, 0.8496], ["O", 0.1716, 0.3408, 0.6557], ["O", 0.832, 0.6692, 0.9597], ["Y", 0.3631, 0.8293, 0.8759], ["Y", 0.0721, 0.1283, 0.7521], ["N", 0.1215, 0.3246, 0.794], ["N", 0.4874, 0.4961, 0.959], ["O", 0.7915, 0.4651, 0.8994], ["O", 0.6884, 0.1195, 0.7974], ["N", 0.3046, 0.1932, 0.7781], ["N", 0.9156, 0.8829, 0.7761], ["O", 0.642, 0.6446, 0.9097], ["O", 0.003, 0.5796, 0.7738], ["O", 0.2259, 0.8486, 0.7118], ["O", 0.3856, 0.4086, 0.8412], ["Hf", 0.3512, 0.0206, 0.936], ["O", 0.4939, 0.7172, 0.8539], ["Y", 0.4604, 0.3877, 0.753], ["Y", 0.451, 0.1024, 0.7952], ["Y", 0.8794, 0.3304, 0.6796], ["N", 0.3266, 0.164, 0.6616], ["N", 0.0111, 0.5053, 0.9605], ["O", 0.1551, 0.604, 0.8456], ["O", 0.8965, 0.2961, 0.7609], ["Hf", 0.237, 0.2507, 0.8149], ["Hf", 0.4706, 0.6602, 0.9354], ["N", 0.8583, 0.9535, 0.9063], ["O", 0.8375, 0.6002, 0.7221], ["N", 0.667, 0.7165, 0.7096]]}, "structure_after_r2scan": {"lattice_angstrom": [[9.228, 5.328, 0.0], [-9.228, 5.328, 0.0], [0.0, 0.0, 44.427]], "sites_fractional": [["Si", 0.9997, 0.5005, 0.6146], ["Si", 0.1642, 0.8296, 0.6143], ["Si", 0.0009, 0.9969, 0.6165], ["Si", 0.1655, 0.3337, 0.6174], ["Si", 0.3351, 0.6683, 0.6154], ["Si", 0.3315, 0.1655, 0.6194], ["Si", 0.4988, 0.5031, 0.6193], ["Si", 0.6648, 0.8335, 0.6152], ["Si", 0.4985, 0.0012, 0.6173], ["Si", 0.6702, 0.3356, 0.6208], ["Si", 0.8327, 0.6668, 0.6165], ["Si", 0.8319, 0.1585, 0.6169], ["C", 0.1679, 0.6657, 0.6014], ["C", 0.3312, 0.0005, 0.603], ["C", 0.1675, 0.1677, 0.6035], ["C", 0.3328, 0.4998, 0.6031], ["C", 0.4996, 0.8353, 0.602], ["C", 0.5003, 0.3339, 0.6057], ["C", 0.6647, 0.6658, 0.603], ["C", 0.8338, 0.9968, 0.602], ["C", 0.6681, 0.1677, 0.604], ["C", 0.8321, 0.5, 0.6028], ["C", 0.9986, 0.8306, 0.6017], ["C", 0.998, 0.3303, 0.6031], ["Si", 0.167, 0.6665, 0.5594], ["Si", 0.3331, 0.001, 0.5604], ["Si", 0.1674, 0.167, 0.5607], ["Si", 0.3336, 0.4996, 0.5605], ["Si", 0.4999, 0.834, 0.5599], ["Si", 0.5, 0.3332, 0.5617], ["Si", 0.6658, 0.6658, 0.5604], ["Si", 0.8334, 0.9995, 0.5599], ["Si", 0.6671, 0.1674, 0.561], ["Si", 0.8322, 0.4994, 0.5604], ["Si", 0.9993, 0.8326, 0.5598], ["Si", 0.9994, 0.3321, 0.5603], ["C", 0.1667, 0.5, 0.5461], ["C", 0.3333, 0.8333, 0.5461], ["C", 0.1667, 1.0, 0.5461], ["C", 0.3333, 0.3333, 0.5461], ["C", 0.5, 0.6667, 0.5461], ["C", 0.5, 0.1667, 0.5461], ["C", 0.6667, 0.5, 0.5461], ["C", 0.8333, 0.8333, 0.5461], ["C", 0.6667, 1.0, 0.5461], ["C", 0.8333, 0.3333, 0.5461], ["C", 0.0, 0.6667, 0.5461], ["C", 0.0, 0.1667, 0.5461], ["Si", 0.1667, 0.5, 0.5035], ["Si", 0.3333, 0.8333, 0.5035], ["Si", 0.1667, 1.0, 0.5035], ["Si", 0.3333, 0.3333, 0.5035], ["Si", 0.5, 0.6667, 0.5035], ["Si", 0.5, 0.1667, 0.5035], ["Si", 0.6667, 0.5, 0.5035], ["Si", 0.8333, 0.8333, 0.5035], ["Si", 0.6667, 1.0, 0.5035], ["Si", 0.8333, 0.3333, 0.5035], ["Si", 0.0, 0.6667, 0.5035], ["Si", 0.0, 0.1667, 0.5035], ["C", 0.1667, 0.6667, 0.4893], ["C", 0.3333, 0.0, 0.4893], ["C", 0.1667, 0.1667, 0.4893], ["C", 0.3333, 0.5, 0.4893], ["C", 0.5, 0.8333, 0.4893], ["C", 0.5, 0.3333, 0.4893], ["C", 0.6667, 0.6667, 0.4893], ["C", 0.8333, 0.0, 0.4893], ["C", 0.6667, 0.1667, 0.4893], ["C", 0.8333, 0.5, 0.4893], ["C", 0.0, 0.8333, 0.4893], ["C", 0.0, 0.3333, 0.4893], ["Si", 0.1667, 0.6667, 0.4468], ["Si", 0.3333, 0.0, 0.4468], ["Si", 0.1667, 0.1667, 0.4468], ["Si", 0.3333, 0.5, 0.4468], ["Si", 0.5, 0.8333, 0.4468], ["Si", 0.5, 0.3333, 0.4468], ["Si", 0.6667, 0.6667, 0.4468], ["Si", 0.8333, 0.0, 0.4468], ["Si", 0.6667, 0.1667, 0.4468], ["Si", 0.8333, 0.5, 0.4468], ["Si", 0.0, 0.8333, 0.4468], ["Si", 0.0, 0.3333, 0.4468], ["C", 1.0, 0.5, 0.4328], ["C", 0.1667, 0.8333, 0.4328], ["C", 0.0, 0.0, 0.4328], ["C", 0.1667, 0.3333, 0.4328], ["C", 0.3333, 0.6667, 0.4328], ["C", 0.3333, 0.1667, 0.4328], ["C", 0.5, 0.5, 0.4328], ["C", 0.6667, 0.8333, 0.4328], ["C", 0.5, 1.0, 0.4328], ["C", 0.6667, 0.3333, 0.4328], ["C", 0.8333, 0.6667, 0.4328], ["C", 0.8333, 0.1667, 0.4328], ["Si", 1.0, 0.5, 0.3901], ["Si", 0.1667, 0.8333, 0.3901], ["Si", 0.0, 0.0, 0.3901], ["Si", 0.1667, 0.3333, 0.3901], ["Si", 0.3333, 0.6667, 0.3901], ["Si", 0.3333, 0.1667, 0.3901], ["Si", 0.5, 0.5, 0.3901], ["Si", 0.6667, 0.8333, 0.3901], ["Si", 0.5, 1.0, 0.3901], ["Si", 0.6667, 0.3333, 0.3901], ["Si", 0.8333, 0.6667, 0.3901], ["Si", 0.8333, 0.1667, 0.3901], ["C", 0.1667, 0.6667, 0.3759], ["C", 0.3333, 0.0, 0.3759], ["C", 0.1667, 0.1667, 0.3759], ["C", 0.3333, 0.5, 0.3759], ["C", 0.5, 0.8333, 0.3759], ["C", 0.5, 0.3333, 0.3759], ["C", 0.6667, 0.6667, 0.3759], ["C", 0.8333, 0.0, 0.3759], ["C", 0.6667, 0.1667, 0.3759], ["C", 0.8333, 0.5, 0.3759], ["C", 0.0, 0.8333, 0.3759], ["C", 0.0, 0.3333, 0.3759], ["H", 0.1667, 0.6667, 0.3519], ["H", 0.3333, 0.0, 0.3519], ["H", 0.1667, 0.1667, 0.3519], ["H", 0.3333, 0.5, 0.3519], ["H", 0.5, 0.8333, 0.3519], ["H", 0.5, 0.3333, 0.3519], ["H", 0.6667, 0.6667, 0.3519], ["H", 0.8333, 0.0, 0.3519], ["H", 0.6667, 0.1667, 0.3519], ["H", 0.8333, 0.5, 0.3519], ["H", 0.0, 0.8333, 0.3519], ["H", 0.0, 0.3333, 0.3519], ["Si", 0.9999, 0.5001, 0.9979], ["Si", 0.1713, 0.8357, 0.0002], ["Si", 0.0015, 0.0017, 0.0082], ["Si", 0.1615, 0.333, 0.0002], ["Si", 0.3355, 0.6718, 0.001], ["Si", 0.3381, 0.1667, 0.0002], ["Si", 0.4938, 0.4945, 0.9971], ["Si", 0.663, 0.8281, 0.0003], ["Si", 0.504, 0.0005, 0.9995], ["Si", 0.6662, 0.335, 0.9986], ["Si", 0.8289, 0.6624, 0.9964], ["Si", 0.834, 0.166, 0.0004], ["C", 0.1651, 0.6676, 0.0142], ["C", 0.3359, 0.999, 0.0144], ["C", 0.1687, 0.1684, 0.0146], ["C", 0.3308, 0.4991, 0.0135], ["C", 0.5038, 0.8363, 0.0152], ["C", 0.5008, 0.3343, 0.0142], ["C", 0.6647, 0.6627, 0.0126], ["C", 0.8318, 0.9973, 0.0143], ["C", 0.6684, 0.1683, 0.0133], ["C", 0.8339, 0.5016, 0.0128], ["C", 0.9991, 0.8317, 0.012], ["C", 0.9974, 0.3329, 0.0143], ["Si", 0.1664, 0.6667, 0.0564], ["Si", 0.3347, 0.9995, 0.0566], ["Si", 0.1678, 0.1679, 0.0576], ["Si", 0.333, 0.4998, 0.056], ["Si", 0.5005, 0.8338, 0.0569], ["Si", 0.5007, 0.3341, 0.0562], ["Si", 0.6654, 0.6643, 0.0556], ["Si", 0.8322, 0.9994, 0.0576], ["Si", 0.6669, 0.1676, 0.0561], ["Si", 0.8329, 0.5001, 0.0556], ["Si", 0.9994, 0.8318, 0.057], ["Si", 0.9993, 0.3342, 0.0565], ["C", 0.1667, 0.5, 0.0707], ["C", 0.3333, 0.8333, 0.0707], ["C", 0.1667, 1.0, 0.0707], ["C", 0.3333, 0.3333, 0.0707], ["C", 0.5, 0.6667, 0.0707], ["C", 0.5, 0.1667, 0.0707], ["C", 0.6667, 0.5, 0.0707], ["C", 0.8333, 0.8333, 0.0707], ["C", 0.6667, 1.0, 0.0707], ["C", 0.8333, 0.3333, 0.0707], ["C", 0.0, 0.6667, 0.0707], ["C", 0.0, 0.1667, 0.0707], ["Si", 0.1667, 0.5, 0.1133], ["Si", 0.3333, 0.8333, 0.1133], ["Si", 0.1667, 1.0, 0.1133], ["Si", 0.3333, 0.3333, 0.1133], ["Si", 0.5, 0.6667, 0.1133], ["Si", 0.5, 0.1667, 0.1133], ["Si", 0.6667, 0.5, 0.1133], ["Si", 0.8333, 0.8333, 0.1133], ["Si", 0.6667, 1.0, 0.1133], ["Si", 0.8333, 0.3333, 0.1133], ["Si", 0.0, 0.6667, 0.1133], ["Si", 0.0, 0.1667, 0.1133], ["C", 0.1667, 0.6667, 0.1275], ["C", 0.3333, 0.0, 0.1275], ["C", 0.1667, 0.1667, 0.1275], ["C", 0.3333, 0.5, 0.1275], ["C", 0.5, 0.8333, 0.1275], ["C", 0.5, 0.3333, 0.1275], ["C", 0.6667, 0.6667, 0.1275], ["C", 0.8333, 0.0, 0.1275], ["C", 0.6667, 0.1667, 0.1275], ["C", 0.8333, 0.5, 0.1275], ["C", 0.0, 0.8333, 0.1275], ["C", 0.0, 0.3333, 0.1275], ["Si", 0.1667, 0.6667, 0.17], ["Si", 0.3333, 0.0, 0.17], ["Si", 0.1667, 0.1667, 0.17], ["Si", 0.3333, 0.5, 0.17], ["Si", 0.5, 0.8333, 0.17], ["Si", 0.5, 0.3333, 0.17], ["Si", 0.6667, 0.6667, 0.17], ["Si", 0.8333, 0.0, 0.17], ["Si", 0.6667, 0.1667, 0.17], ["Si", 0.8333, 0.5, 0.17], ["Si", 0.0, 0.8333, 0.17], ["Si", 0.0, 0.3333, 0.17], ["C", 1.0, 0.5, 0.1841], ["C", 0.1667, 0.8333, 0.1841], ["C", 0.0, 0.0, 0.1841], ["C", 0.1667, 0.3333, 0.1841], ["C", 0.3333, 0.6667, 0.1841], ["C", 0.3333, 0.1667, 0.1841], ["C", 0.5, 0.5, 0.1841], ["C", 0.6667, 0.8333, 0.1841], ["C", 0.5, 1.0, 0.1841], ["C", 0.6667, 0.3333, 0.1841], ["C", 0.8333, 0.6667, 0.1841], ["C", 0.8333, 0.1667, 0.1841], ["Si", 1.0, 0.5, 0.2267], ["Si", 0.1667, 0.8333, 0.2267], ["Si", 0.0, 0.0, 0.2267], ["Si", 0.1667, 0.3333, 0.2267], ["Si", 0.3333, 0.6667, 0.2267], ["Si", 0.3333, 0.1667, 0.2267], ["Si", 0.5, 0.5, 0.2267], ["Si", 0.6667, 0.8333, 0.2267], ["Si", 0.5, 1.0, 0.2267], ["Si", 0.6667, 0.3333, 0.2267], ["Si", 0.8333, 0.6667, 0.2267], ["Si", 0.8333, 0.1667, 0.2267], ["C", 0.1667, 0.6667, 0.2409], ["C", 0.3333, 0.0, 0.2409], ["C", 0.1667, 0.1667, 0.2409], ["C", 0.3333, 0.5, 0.2409], ["C", 0.5, 0.8333, 0.2409], ["C", 0.5, 0.3333, 0.2409], ["C", 0.6667, 0.6667, 0.2409], ["C", 0.8333, 0.0, 0.2409], ["C", 0.6667, 0.1667, 0.2409], ["C", 0.8333, 0.5, 0.2409], ["C", 0.0, 0.8333, 0.2409], ["C", 0.0, 0.3333, 0.2409], ["H", 0.1667, 0.6667, 0.265], ["H", 0.3333, 0.0, 0.265], ["H", 0.1667, 0.1667, 0.265], ["H", 0.3333, 0.5, 0.265], ["H", 0.5, 0.8333, 0.265], ["H", 0.5, 0.3333, 0.265], ["H", 0.6667, 0.6667, 0.265], ["H", 0.8333, 0.0, 0.265], ["H", 0.6667, 0.1667, 0.265], ["H", 0.8333, 0.5, 0.265], ["H", 0.0, 0.8333, 0.265], ["H", 0.0, 0.3333, 0.265], ["O", 0.6466, 0.3651, 0.774], ["Hf", 0.8246, 0.4335, 0.747], ["Hf", 0.354, 0.1525, 0.8733], ["O", 0.6658, 0.345, 0.9621], ["Y", 0.9558, 0.6079, 0.8634], ["O", 0.6577, 0.8365, 0.6522], ["O", 0.4939, 0.0562, 0.7459], ["O", 0.2451, 0.8735, 0.7717], ["N", 0.3855, 0.8887, 0.8266], ["Y", 0.5843, 0.877, 0.8138], ["N", 0.6833, 0.3466, 0.66], ["O", 0.1751, 0.8423, 0.962], ["N", 0.4956, 0.5138, 0.6594], ["O", 0.2979, 0.6611, 0.775], ["Y", 0.6218, 0.4583, 0.8209], ["Y", 0.2816, 0.2875, 0.9321], ["O", 0.7839, 0.1668, 0.9067], ["Hf", 0.1531, 0.9678, 0.6779], ["O", 0.838, 0.1466, 0.9638], ["N", 0.1065, 0.0701, 0.8442], ["N", 0.0082, 0.9852, 0.6544], ["Hf", 0.6831, 0.7739, 0.8742], ["O", 0.0475, 0.7674, 0.8253], ["Hf", 0.7031, 0.0912, 0.7497], ["Y", 0.0416, 0.7886, 0.7467], ["O", 0.0079, 0.5057, 0.6512], ["O", 0.66, 0.8302, 0.9633], ["O", 0.5554, 0.8405, 0.9058], ["O", 0.0506, 0.9672, 0.716], ["Hf", 0.2043, 0.7312, 0.8067], ["O", 0.5059, 0.3543, 0.7073], ["Y", 0.9046, 0.3132, 0.8091], ["O", 0.3289, 0.6439, 0.7147], ["O", 0.1397, 0.3102, 0.9638], ["O", 0.5475, 0.9161, 0.7055], ["Y", 0.0023, 0.8498, 0.9255], ["Hf", 0.9548, 0.1012, 0.8705], ["N", 0.5913, 0.8655, 0.7633], ["O", 0.1179, 0.2767, 0.8951], ["N", 0.279, 0.5743, 0.9098], ["O", 0.1976, 0.0567, 0.9123], ["Hf", 0.3899, 0.8313, 0.7423], ["Hf", 0.1756, 0.6575, 0.9375], ["N", 0.122, 0.7539, 0.9017], ["Hf", 0.5059, 0.7291, 0.6849], ["O", 0.4681, 0.3252, 0.9026], ["Hf", 0.6841, 0.5377, 0.6841], ["Y", 0.9812, 0.3198, 0.931], ["O", 0.7208, 0.2542, 0.7176], ["O", 0.0168, 0.4814, 0.7141], ["O", 0.2389, 0.3292, 0.7244], ["Y", 0.2617, 0.4829, 0.8637], ["Y", 0.1678, 0.6548, 0.6824], ["O", 0.3412, 0.6756, 0.6525], ["Hf", 0.938, 0.876, 0.8222], ["Hf", 0.6516, 0.4692, 0.9295], ["N", 0.3494, 0.6982, 0.9638], ["Y", 0.6909, 0.2454, 0.871], ["N", 0.7931, 0.936, 0.8419], ["Hf", 0.7034, 0.7649, 0.7541], ["Hf", 0.3254, 0.3384, 0.6811], ["O", 0.8573, 0.0632, 0.7281], ["Hf", 0.7213, 0.9887, 0.9301], ["Y", 0.1496, 0.4653, 0.7506], ["O", 0.8996, 0.2422, 0.8541], ["O", 0.8238, 0.6643, 0.6535], ["O", 0.5087, 0.006, 0.9623], ["N", 0.4451, 0.0485, 0.8937], ["O", 0.4913, 0.0058, 0.6533], ["O", 0.8026, 0.4227, 0.8351], ["N", 0.4952, 0.2258, 0.8389], ["N", 0.3361, 0.1608, 0.9629], ["Y", 0.5183, 0.1436, 0.6897], ["O", 0.1565, 0.8172, 0.6515], ["O", 0.5904, 0.5883, 0.7788], ["Y", 0.8376, 0.9585, 0.6847], ["O", 0.8377, 0.1409, 0.6541], ["O", 0.7831, 0.6794, 0.8491], ["O", 0.1733, 0.339, 0.6548], ["O", 0.832, 0.6673, 0.9591], ["Y", 0.358, 0.8177, 0.8755], ["Y", 0.0642, 0.1191, 0.7522], ["N", 0.1106, 0.3055, 0.7918], ["N", 0.4843, 0.4898, 0.9583], ["O", 0.785, 0.451, 0.8986], ["O", 0.6826, 0.1099, 0.7969], ["N", 0.3008, 0.1857, 0.7775], ["N", 0.9135, 0.8776, 0.7759], ["O", 0.6373, 0.6325, 0.9088], ["O", 0.9988, 0.572, 0.7732], ["O", 0.2201, 0.8422, 0.7115], ["O", 0.3838, 0.4097, 0.8368], ["Hf", 0.3546, 0.02, 0.9372], ["O", 0.4887, 0.7065, 0.8539], ["Y", 0.4559, 0.3823, 0.7527], ["Y", 0.4442, 0.0922, 0.7948], ["Y", 0.8735, 0.3259, 0.6795], ["N", 0.323, 0.1604, 0.6608], ["N", 0.0092, 0.5006, 0.9597], ["O", 0.1497, 0.5893, 0.8442], ["O", 0.8904, 0.2897, 0.7601], ["Hf", 0.2313, 0.2414, 0.814], ["Hf", 0.4698, 0.6552, 0.9353], ["N", 0.8574, 0.9416, 0.9055], ["O", 0.8339, 0.594, 0.7218], ["N", 0.6655, 0.7134, 0.7088]]}, "definitions": "The barrier for holes is the channel's valence edge less the insulator's, and that for electrons is the insulator's conduction edge less the channel's. By our own rule, the glass's valence edge passes over one filled level for every 20 anions, which in oxides usually puts it 0.2 to 0.7 eV under the highest, and with nitrogen can put it further. Its conduction edge passes over up to as many empty levels that are spread over fewer than ten atoms.", "run_times": ["r²SCAN and HSE06 on the channel's crystal (8 atoms): 8 s on 16 vCPUs (Intel Xeon).", "melt, quench and vibrations of the glass with PET-MAD, 6 runs (101 atoms): 1,711 to 2,421 s each on 4 vCPUs (AMD EPYC).", "r²SCAN relaxation of the glass in the DFT code, 6 runs (101 atoms): 161 to 929 s each on 16 vCPUs (AMD EPYC, Intel Xeon).", "levels of the glass in the DFT code, once with HSE06 and twice with dielectric-dependent PBE0, 6 runs (101 atoms): 604 to 1,437 s each on 16 vCPUs (AMD EPYC, Intel Xeon).", "melt and quench of the insulator on the channel with PET-MAD, 10 runs (274 atoms): 1,039 to 1,547 s each on 16 vCPUs (AMD EPYC).", "r²SCAN relaxation of the stack in the DFT code, 10 runs (370 atoms): 258 to 1,204 s each on 16 vCPUs (Intel Xeon)."]}